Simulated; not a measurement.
{"formula": "Tl2SmHoS4", "space_group": "P2/m", "property": "relaxed structure and formation energy", "method": {"name": "r²SCAN+rVV10", "program": "our DFT code"}, "notes": ["A learned potential took the relaxation's first steps, and DFT finished it. No distortion of lower symmetry was looked for, except any that an order of spins or orbitals brings, so the crystal may be unstable against one.", "The values with spin–orbit coupling rest on a further run, with no atom moved. All the others leave it out. In our tests on six compounds, our DFT code and VASP differed by 0.01 eV per atom on average in the coupling's effect on the formation energy.", "The hull is built from a list of measured and predicted phases of these elements, in the same method. Most of those were relaxed by a learned potential and then loosely by DFT, which in a few left the potential's cell as it was.", "A label such as Tl1 counts that element's sites, in the structure's order.", "Our list of phases has no other structure of this formula, so none was compared.", "Sm and Ho are calculated as trivalent, with their 4f electrons held in the core, so those moments and levels are left out. Their PAW files are pslibrary's, regenerated with an added f projector that was set by agreement with VASP.", "Holding 4f in the core leaves false steps in formation energy from one lanthanide to the next. The energy above the hull mostly cancels these steps. A frozen 4f shell overstates the lanthanides' contraction. In our r²SCAN tests against measured cells, insulators' volumes were typically 2% too large with Pr or Nd and 1 to 2% too small with Dy to Tm, against 0.5% too large with Y, La or Lu. Sm's empty 4f level may really lie below the conduction band, and narrow the gap.", "The gap in r²SCAN+rVV10 is typically 20 to 30% too narrow, by our tests.", "With spin–orbit coupling a gap in r²SCAN+rVV10 is usually too narrow, so it needn't be nearer the real one than the gap without.", "Its values with spin–orbit coupling are our DFT code's without it, plus the changes that VASP finds in r²SCAN, since our DFT code can't add it with our PAW files that hold 4f electrons in the core."], "structure": {"cell": {"a": 6.969, "b": 4.022, "c": 7.805, "beta": 107.3}, "sites": [["Tl", "1a", 0, 0, 0], ["Tl", "1e", 0.5, 0.5, 0], ["Sm", "1f", 0, 0.5, 0.5], ["Ho", "1g", 0.5, 0, 0.5], ["S", "2m", 0.2407, 0, 0.7031], ["S", "2n", 0.2728, 0.5, 0.2997]], "relaxed_in": "r²SCAN+rVV10", "before_relaxation": {"source": "a calculated one from the Alexandria database", "space_group": "P2/m", "cell": {"a": 7.051, "b": 4.069, "c": 7.873, "beta": 107.33}, "sites": [["Tl", "1a", 0, 0, 0], ["Tl", "1e", 0.5, 0.5, 0], ["Sm", "1f", 0, 0.5, 0.5], ["Ho", "1g", 0.5, 0, 0.5], ["S", "2m", 0.2395, 0, 0.7007], ["S", "2n", 0.2734, 0.5, 0.3019]]}}, "values": {"formation_energy_eV_per_atom": -1.721, "energy_above_hull_meV_per_atom": 3, "band_gap_eV": 1.71, "gap_is_direct": false, "least_direct_gap_eV": 1.85, "density_g_per_cm3": 6.78, "volume_Å3_per_atom": 26.11, "magnetic_order_without_4f_moments": "none", "formation_energy_with_spin_orbit_eV_per_atom": -1.685, "band_gap_with_spin_orbit_eV": 1.59, "least_direct_gap_with_spin_orbit_eV": 1.83, "dimensions_of_bonding": 3, "is_polar": false, "nearest_neighbours_Å": {"Ho–S": 2.74, "Sm–S": 2.79, "Tl–S": 3.19}, "neighbours": {"Tl1": "6 S at 3.24 Å [TlS₆ octahedron, angles 77 to 103°]", "Tl2": "6 S at 3.19 Å [TlS₆ octahedron, angles 76 to 104°]", "Sm": "6 S (4 at 2.79 and 2 at 2.80 Å) [SmS₆ octahedron, angles 86 to 94°]", "Ho": "6 S at 2.74 Å [HoS₆ octahedron, angles 86 to 94°]", "S1": "1 Ho at 2.74 Å, 2 Sm at 2.79 Å and 3 Tl (2 at 3.19 and 1 at 3.24 Å)", "S2": "2 Ho at 2.74 Å, 1 Sm at 2.80 Å and 3 Tl (1 at 3.19 and 2 at 3.24 Å)"}, "lowest_mixture_of_other_formulas": [{"formula": "TlHoS2", "space_group": "R-3m", "share_of_atoms": 0.5, "formation_energy_eV_per_atom": -1.741, "structure_is_from": "the Materials Project"}, {"formula": "TlSmS2", "space_group": "R-3m", "share_of_atoms": 0.5, "formation_energy_eV_per_atom": -1.707, "structure_is_from": "the Materials Project"}], "energy_above_that_mixture_meV_per_atom": 3}, "notes_on_the_results": {"notes": ["Through its 6 S, Tl1 shares edges with 6 Tl, 4 Sm and 2 Ho, and corners with 6 Ho. Through its 6 S, Tl2 shares edges with 6 Tl, 2 Sm and 4 Ho, and corners with 6 Sm. Through its 6 S, Sm shares edges with 6 Tl, 2 Sm and 4 Ho, and corners with 6 Tl. Through its 6 S, Ho shares edges with 6 Tl, 4 Sm and 2 Ho, and corners with 6 Tl.", "The formation energy is relative to hcp Tl, rhombohedral Sm, hcp Ho (taken without spin, though weak 5d moments would lower that metal by about 20 meV per atom in r²SCAN with 4f frozen) and orthorhombic S₈.", "No moments survive from a start with parallel spins.", "The band gap is indirect, from the zone-boundary point k = (0, 0, 0.5) to a point near k = (0.5, 0.46, −0.5). The least direct gap lies at the zone-boundary point k = (0, 0, 0.5). Here k is in the reciprocal axes of the conventional cell.", "In VASP's r²SCAN, the gap with spin–orbit coupling is 1.65 eV, against 1.77 eV without it. Its band edges weren't searched for again with spin–orbit coupling, so its gap with that may be too wide."], "on_the_method": {"known_error": "On compounds with a large volume per atom in our tests, it missed measured formation enthalpies by 0.06 eV per atom and volumes by 1.7% on average. Its competing phases and elements may have used any of our builds. Put on one zero, their energies agreed within 0.13 meV per atom in nine of ten, but about one magnetic run in fifty ended in another state."}}, "run_times": {"relaxation_and_ground_state": ["The learned potential PET-OMat, first guess at the structure, which DFT may not use (8 atoms): 12 s on 4 vCPUs (AMD EPYC).", "Our DFT code, r²SCAN+rVV10 single point (8 atoms, 48 k-points, spin-polarised): 13 s on 4 vCPUs (Intel Xeon).", "Our DFT code, r²SCAN+rVV10 relaxation (8 atoms, 48 k-points, 5 steps): 23 s on 4 vCPUs (Intel Xeon).", "Our DFT code, r²SCAN+rVV10 relaxation (8 atoms, 200 k-points, 3 steps): 10 s on 16 vCPUs (Intel Xeon).", "Our DFT code, r²SCAN+rVV10 single point with band energies (8 atoms, 48 k-points, bands at 112 k-points): 11 s on 16 vCPUs (Intel Xeon).", "Our DFT code, r²SCAN+rVV10 single point with band energies, 2 runs (8 atoms, 48 k-points): 16 s (bands at 30 k-points) and 16 s (bands at 16 k-points) on 4 vCPUs (Intel Xeon)."]}}